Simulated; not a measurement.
{"material": "amorphous SiO₂/largely crystalline HfO₂ with an oxide layer of 75% Ce and 25% Ga", "family": "dipole layers between amorphous silica and largely crystalline hafnia", "design": {"dopant": "Ce", "codopant": "Ga", "share": 25}, "added_cations_1e14_per_cm2": {"Ce": 5.44, "Ga": 1.81}, "method": "Learned potentials made this structure. NEP89 quenched the two films, and PET-MAD relaxed them, and then, with every mass set to 25 u, melted the middle of the stack at 5000 K, held it at 3200 K for 4.5 ps, cooled it to 1400 K in 9 ps and then to 100 K, and relaxed it. r²SCAN at 500 eV (PAW, Γ point, dipole correction) then relaxed it for up to 12 steps, towards 0.12 eV/Å. Atoms tagged 0 stayed where the potentials put them, and those tagged 2 moved as one body. The undoped stacks' and crystalline oxides' values were calculated beforehand in the DFT code, with the same PAW files. A threshold shift is the vacuum step of a blank, which is the same stack with a layer of HfO₂, less this stack's.", "check_against_measurements": "This method missed its check: for six elements, differences between mean shifts were 0.32 V off, where 0.25 was allowed and predicting no change gives 0.44. That supports a large change's direction, and not its size. The other quantities are unchecked. No measured shift was compared for Ce. No measured shift was compared for Ga.", "limits": "There is no silicon channel, gate metal or fixed charge, and the layer was put at the interface by hand. The potentials have no explicit long-range electrostatics. PET-MAD's energies favour large dipoles more than r²SCAN's do, so it probably exaggerates differences between layers. The slab's free faces can set its gap. The melt's height is fixed by an assumed volume for each oxide, which the added thickness mostly repeats.", "note": "This is one small glass. Its step scatters from glass to glass by 0.6 to 1.2 V, depending on the layer, so only the mean of many is a prediction. A state's shares are as the DFT code divides it among the atoms, and another division would give other shares.", "zero_of_the_shifts": "The blank only adds HfO₂ to HfO₂, which should shift nothing, yet its vacuum step lies 0.26 ± 0.05 V from that of the stack with no layer, for an unknown cause. So the zero of these shifts is unsure by about that much, and those from the blank were mostly more negative than the measured ones.", "threshold_shift_of_all_cells_V": {"mean": -0.463, "standard_error": 0.065, "cells": 123, "mean_from_the_stack_with_no_layer": -0.201}, "r2SCAN": {"vacuum_step_hafnia_less_silica_eV": -0.729, "slab_gap_eV": 1.16, "highest_filled_state_shares": {"O": 0.95, "Si": 0.0, "Hf": 0.05, "Ce": 0.0, "Ga": 0.0}, "lowest_empty_state_shares": {"O": 0.03, "Si": 0.0, "Hf": 0.0, "Ce": 0.97, "Ga": 0.0}, "threshold_shift_V": -0.561, "largest_force_left_eV_per_angstrom": 0.115, "dopants": {"Ce": {"effective_coordination_number": 4.79, "oxygen_bond_angstrom": 2.227, "share_of_its_oxygens_on_Si": 0.43, "share_of_its_oxygens_on_Hf": 0.63}, "Ga": {"effective_coordination_number": 4.67, "oxygen_bond_angstrom": 1.923, "share_of_its_oxygens_on_Si": 0.2, "share_of_its_oxygens_on_Hf": 0.6}}, "Si_O_Si_bridges": 38, "oxygens_on_one_Si": 20, "O_O_bonds": 0}, "structure_from_the_learned_potentials": {"cell_angstrom": [10.5, 10.5, 30.0], "elements": "O Si O Si O O O Si Si Si Si O O O O O O O Si O O O O O O O O Si Si O O O Si Si Si Si O O O O O Si O Si Si O O Si O O O Si Si Si O O Si O O O O O O O O O O Si Si O O Si O O O Hf Hf O O O O Hf Hf O O Hf O O O Hf Hf O Hf O O O O O O Hf Hf Hf O Hf Hf O O O O O O O O O Hf Hf Hf O O O O Hf Hf O O O Hf O O Hf O Hf Hf O Hf O O O O Hf O O O O Ce O O O Ce O O O O Ce O Ga Ce O O O O O Ce O Ce O Ga", "tags": "00011100100010000111001100100010110000110000111000011111110011111011111012211122112222122111112111222211121111111112222122222211112121212212222211111111111111111111111", "positions_angstrom": [[5.39, 8.342, 6.108], [2.246, 3.444, 6.192], [2.34, 6.485, 8.176], [4.534, 10.031, 11.395], [9.444, 5.785, 13.627], [6.429, 6.992, 14.391], [1.194, 2.421, 5.474], [0.856, 8.887, 6.69], [8.899, 3.717, 9.71], [4.861, 2.137, 6.806], [2.404, 6.354, 6.546], [0.125, 1.775, 7.799], [10.413, 7.17, 9.583], [1.341, 10.381, 6.252], [5.27, 7.155, 8.423], [6.27, 3.005, 6.818], [5.158, 4.375, 8.666], [5.514, 5.547, 11.063], [3.622, 1.841, 9.78], [9.199, 7.358, 11.757], [3.773, 2.955, 5.899], [7.704, 4.504, 8.702], [7.421, 7.1, 17.074], [1.29, 1.895, 15.884], [3.962, 6.274, 6.178], [1.108, 8.76, 8.288], [2.404, 7.851, 10.476], [6.443, 4.4, 7.671], [5.823, 9.786, 6.721], [7.312, 9.922, 6.132], [9.622, 9.651, 10.436], [1.628, 7.661, 5.952], [6.166, 6.928, 16.011], [6.979, 0.341, 12.468], [0.986, 2.712, 8.779], [5.941, 8.342, 9.279], [6.418, 5.698, 6.679], [5.719, 9.681, 8.35], [3.706, 0.317, 10.283], [1.392, 4.2, 17.371], [4.353, 1.982, 8.357], [0.433, 1.247, 6.296], [5.031, 0.62, 6.248], [8.786, 10.09, 6.685], [1.667, 5.738, 17.808], [5.261, 8.732, 10.677], [3.817, 9.253, 12.598], [1.553, 7.498, 9.189], [9.752, 8.802, 6.422], [9.444, 0.815, 5.833], [1.853, 4.984, 5.856], [1.643, 3.451, 15.932], [10.41, 6.659, 12.643], [9.745, 5.013, 15.066], [4.463, 2.33, 18.334], [0.931, 5.653, 11.881], [8.698, 0.4, 9.832], [7.655, 1.301, 13.546], [0.121, 3.906, 9.426], [8.699, 10.322, 8.3], [7.598, 7.994, 9.636], [8.5, 4.343, 11.135], [6.787, 9.343, 13.053], [5.633, 9.143, 18.859], [1.99, 2.066, 9.876], [2.088, 3.343, 7.79], [4.429, 2.944, 10.714], [9.19, 8.061, 10.248], [4.588, 4.54, 10.185], [8.891, 2.043, 9.726], [7.477, 0.34, 10.9], [5.295, 6.881, 6.821], [0.826, 3.994, 20.893], [7.686, 0.439, 24.522], [7.358, 9.189, 22.709], [7.364, 4.251, 19.325], [5.204, 8.854, 14.195], [5.574, 2.626, 15.506], [10.127, 0.444, 24.471], [4.83, 9.195, 22.512], [5.936, 7.517, 20.91], [10.208, 5.611, 20.392], [0.996, 3.939, 22.997], [2.435, 3.938, 24.524], [4.877, 7.443, 24.471], [8.832, 5.689, 24.097], [6.601, 0.658, 17.41], [7.686, 3.939, 24.526], [2.109, 2.189, 22.71], [7.38, 0.075, 19.144], [9.616, 7.756, 17.387], [2.412, 9.79, 16.394], [0.579, 0.36, 16.983], [6.098, 0.412, 20.751], [2.436, 0.438, 24.523], [3.509, 7.637, 14.361], [2.889, 5.766, 18.823], [0.848, 1.455, 18.585], [7.358, 2.19, 22.71], [3.581, 5.688, 24.098], [3.582, 9.187, 24.097], [6.246, 3.94, 22.999], [5.694, 5.623, 19.091], [4.949, 3.781, 16.955], [1.788, 8.176, 15.313], [2.108, 9.189, 22.709], [8.683, 1.315, 19.797], [4.796, 0.125, 15.026], [1.919, 6.73, 16.562], [8.323, 8.796, 18.819], [3.554, 0.246, 20.095], [9.297, 3.872, 19.548], [3.436, 7.909, 20.369], [0.945, 7.637, 13.436], [4.499, 2.207, 20.366], [0.995, 0.439, 22.998], [8.832, 2.189, 24.099], [10.127, 3.944, 24.468], [10.081, 2.196, 22.513], [8.269, 6.152, 19.779], [7.687, 7.439, 24.523], [0.996, 7.439, 22.996], [8.832, 9.189, 24.098], [2.436, 7.437, 24.522], [10.08, 9.198, 22.512], [10.08, 5.698, 22.512], [4.13, 5.877, 20.384], [3.412, 5.009, 13.044], [0.848, 0.5, 20.972], [6.795, 7.419, 19.105], [2.108, 5.687, 22.709], [10.422, 2.176, 20.174], [6.246, 7.439, 22.998], [0.761, 7.327, 20.907], [6.245, 0.438, 22.997], [5.365, 8.378, 16.211], [7.359, 5.688, 22.711], [10.127, 7.444, 24.468], [6.262, 3.427, 20.712], [3.581, 2.188, 24.099], [4.831, 2.195, 22.515], [4.876, 3.943, 24.47], [4.877, 0.44, 24.47], [4.83, 5.698, 22.514], [7.196, 5.374, 12.559], [6.124, 3.864, 13.202], [8.554, 3.944, 15.113], [10.402, 8.869, 15.936], [4.57, 10.494, 17.093], [2.39, 2.628, 12.684], [9.194, 0.886, 16.606], [3.244, 3.618, 15.64], [3.655, 3.94, 20.638], [7.745, 2.018, 15.68], [3.035, 5.005, 10.402], [2.08, 4.204, 11.843], [3.137, 6.918, 12.245], [0.705, 4.305, 14.889], [9.722, 6.157, 16.169], [5.371, 0.744, 12.169], [6.922, 3.53, 17.573], [0.292, 6.33, 18.522], [4.25, 2.814, 13.596], [5.29, 5.646, 16.373], [1.635, 9.225, 20.104], [0.425, 9.142, 18.357], [4.749, 9.313, 20.578]]}, "structure_after_r2SCAN": {"cell_angstrom": [10.5, 10.5, 30.0], "elements": "O Si O Si O O O Si Si Si Si O O O O O O O Si O O O O O O O O Si Si O O O Si Si Si Si O O O O O Si O Si Si O O Si O O O Si Si Si O O Si O O O O O O O O O O Si Si O O Si O O O Hf Hf O O O O Hf Hf O O Hf O O O Hf Hf O Hf O O O O O O Hf Hf Hf O Hf Hf O O O O O O O O O Hf Hf Hf O O O O Hf Hf O O O Hf O O Hf O Hf Hf O Hf O O O O Hf O O O O Ce O O O Ce O O O O Ce O Ga Ce O O O O O Ce O Ce O Ga", "tags": "00011100100010000111001100100010110000110000111000011111110011111011111012211122112222122111112111222211121111111112222122222211112121212212222211111111111111111111111", "positions_angstrom": [[5.39, 8.342, 6.108], [2.246, 3.444, 6.192], [2.34, 6.485, 8.176], [4.44, 9.916, 11.396], [9.363, 5.477, 13.536], [6.29, 6.693, 14.288], [1.194, 2.421, 5.474], [0.856, 8.887, 6.69], [8.895, 3.678, 9.692], [4.861, 2.137, 6.806], [2.404, 6.354, 6.546], [0.125, 1.775, 7.799], [10.409, 7.154, 9.571], [1.341, 10.381, 6.252], [5.27, 7.155, 8.423], [6.27, 3.005, 6.818], [5.158, 4.375, 8.666], [5.403, 5.495, 11.089], [3.619, 1.782, 9.773], [9.168, 7.213, 11.736], [3.773, 2.955, 5.899], [7.704, 4.504, 8.702], [7.267, 6.584, 16.95], [1.064, 1.442, 15.762], [3.962, 6.274, 6.178], [1.108, 8.76, 8.288], [2.384, 7.803, 10.498], [6.443, 4.4, 7.671], [5.823, 9.786, 6.721], [7.312, 9.922, 6.132], [9.58, 9.594, 10.463], [1.628, 7.661, 5.952], [5.992, 6.537, 15.899], [6.899, 0.162, 12.457], [0.986, 2.712, 8.779], [5.941, 8.342, 9.279], [6.418, 5.698, 6.679], [5.719, 9.681, 8.35], [3.657, 0.254, 10.283], [1.08, 3.733, 17.216], [4.353, 1.982, 8.357], [0.433, 1.247, 6.296], [5.031, 0.62, 6.248], [8.786, 10.09, 6.685], [1.458, 5.224, 17.73], [5.224, 8.683, 10.661], [3.752, 9.102, 12.596], [1.553, 7.498, 9.189], [9.752, 8.802, 6.422], [9.444, 0.815, 5.833], [1.853, 4.984, 5.856], [1.451, 2.992, 15.808], [10.326, 6.392, 12.582], [9.654, 4.603, 14.931], [4.284, 1.832, 18.249], [0.855, 5.428, 11.788], [8.668, 0.349, 9.848], [7.567, 1.09, 13.558], [0.121, 3.906, 9.426], [8.699, 10.322, 8.3], [7.583, 7.967, 9.643], [8.484, 4.28, 11.117], [6.69, 9.16, 13.041], [5.468, 8.478, 18.81], [1.99, 2.053, 9.866], [2.088, 3.343, 7.79], [4.449, 2.869, 10.704], [9.171, 8.001, 10.259], [4.544, 4.467, 10.172], [8.874, 1.999, 9.748], [7.424, 0.261, 10.899], [5.295, 6.881, 6.821], [0.612, 3.353, 20.814], [7.442, -0.243, 24.443], [7.114, 8.507, 22.63], [7.174, 3.605, 19.31], [5.105, 8.66, 14.192], [5.453, 2.399, 15.423], [9.883, -0.238, 24.392], [4.585, 8.513, 22.433], [5.696, 6.774, 20.8], [9.998, 4.968, 20.319], [0.751, 3.257, 22.918], [2.191, 3.256, 24.445], [4.632, 6.761, 24.392], [8.588, 5.007, 24.018], [6.406, 0.174, 17.533], [7.442, 3.257, 24.447], [1.864, 1.507, 22.631], [7.2, -0.58, 19.175], [9.445, 7.27, 17.302], [2.266, 9.361, 16.421], [0.377, -0.082, 16.892], [5.877, -0.264, 20.715], [2.192, -0.244, 24.444], [3.388, 7.43, 14.312], [2.71, 5.097, 18.712], [0.664, 0.958, 18.505], [7.114, 1.508, 22.631], [3.336, 5.006, 24.02], [3.337, 8.505, 24.018], [6.001, 3.258, 22.92], [5.46, 4.936, 18.926], [4.773, 3.427, 16.968], [1.649, 7.761, 15.335], [1.864, 8.507, 22.63], [8.492, 0.67, 19.79], [4.745, -0.174, 15.152], [1.815, 6.304, 16.577], [8.137, 8.136, 18.817], [3.41, -0.403, 19.837], [9.092, 3.221, 19.48], [3.228, 7.25, 20.283], [0.872, 7.319, 13.421], [4.269, 1.615, 20.289], [0.751, -0.243, 22.919], [8.588, 1.507, 24.02], [9.883, 3.262, 24.389], [9.837, 1.514, 22.434], [8.038, 5.482, 19.739], [7.442, 6.757, 24.444], [0.752, 6.757, 22.916], [8.587, 8.507, 24.019], [2.192, 6.755, 24.443], [9.836, 8.516, 22.433], [9.835, 5.016, 22.433], [3.94, 5.247, 20.308], [3.306, 4.791, 13.032], [0.68, -0.159, 20.873], [6.612, 6.752, 19.009], [1.864, 5.005, 22.63], [10.228, 1.543, 20.135], [6.001, 6.757, 22.919], [0.556, 6.66, 20.838], [6.001, -0.244, 22.918], [5.231, 7.983, 16.156], [7.114, 5.006, 22.632], [9.883, 6.762, 24.389], [6.024, 2.778, 20.651], [3.337, 1.506, 24.02], [4.586, 1.513, 22.436], [4.632, 3.261, 24.391], [4.633, -0.242, 24.391], [4.585, 5.016, 22.435], [7.113, 5.211, 12.531], [6.023, 3.675, 13.08], [8.444, 3.572, 15.05], [10.258, 8.43, 15.869], [4.374, 10.026, 17.23], [2.355, 2.41, 12.582], [8.974, 0.382, 16.556], [3.069, 3.176, 15.637], [3.421, 3.313, 20.579], [7.566, 1.651, 15.707], [2.977, 4.875, 10.37], [2.03, 4.001, 11.782], [3.039, 6.727, 12.24], [0.598, 3.866, 14.703], [9.687, 5.738, 16.046], [5.298, 0.602, 12.185], [6.758, 3.042, 17.498], [0.095, 5.812, 18.467], [4.188, 2.631, 13.57], [5.102, 5.25, 16.224], [1.403, 8.547, 20.014], [0.197, 8.647, 18.281], [4.533, 8.651, 20.493]]}, "run_times": ["melt and quench of 2 cells with the learned potential PET-MAD, 64 runs (167 atoms): 2,063 to 5,001 s each on 4 vCPUs (AMD EPYC, Intel Xeon).", "r²SCAN relaxation, 128 runs (167 atoms): 434 to 13,799 s each on 16 vCPUs (AMD EPYC, Intel Xeon).", "HSE06 single point, 4 runs (167 atoms): 563 to 1,136 s each on 16 vCPUs (AMD EPYC, Intel Xeon)."]}